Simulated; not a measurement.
{"formula": "Sr3Mn4Ge4", "space_group": "I-43m", "property": "magnetic moments under pressure", "method": {"name": "r²SCAN, from cells of slightly less and more volume with the shape and atoms relaxed, at 0 K", "program": "dft", "known_error": "In our tests of r²SCAN on three strongly magnetic metals, the net moment's fall with pressure was within 12% of the measured one in two of them, but three times too small in YFe₂, and in 29 crystals whose d ln m/d ln V was 1 or more, another meta-GGA found no magnetic order in half, and typically differed by a factor of two in the rest."}, "notes": ["r²SCAN can give V, Cr or Mn moments that are too large, or that the real metal lacks, and may then make it far too soft. In one test, on ten metals in which a third or more of the atoms were of those elements and had at least 1 μB, three bulk moduli were 24 to 43% below the measured ones, and the rest within 18%.", "The remaining notes are on the crystal's structure and ground state.", "r²SCAN can give a metal moments that are too large, or that the real one lacks, and can choose the wrong order.", "r²SCAN's large moments on Mn made several metals' volumes over 5% too large in our tests."], "caution": "The crystal's structure or ground state is in some doubt; see the notes after the results.", "values": {"log_moment_slope_with_log_volume": 0.52, "hydrostatic_bulk_modulus_GPa": 52.0}, "structure": {"cell": {"a": 7.926}, "sites": [["Sr", "6b", 0, 0.5, 0.5], ["Mn", "8c", 0.1282, 0.1282, 0.1282], ["Ge", "8c", 0.3119, 0.3119, 0.3119]], "relaxed_in": "r²SCAN", "starting_structure": "a calculated one from the Alexandria database"}, "ground_state": {"method": "r²SCAN", "program": "dft", "energy_above_hull_meV_per_atom": 80, "magnetic_order": "antiferromagnetic"}, "notes_on_the_results": {"notes": ["With 2% less and more volume (steps of 0.02 in ln V), and the shape and atoms relaxed, in the same magnetic order, the pressure changes by +1.08 and −0.99 GPa, which is a bulk modulus of 52.0 GPa.", "The integral of the spin density's size, which is 1.59 μB per atom, changes by −1.06% when squeezed and by +1.01% when stretched, so d ln m/d ln V is 0.52.", "The remaining notes are on the crystal's structure and ground state.", "In its magnetic order, a distortion strains the crystal by up to 0.8%, which is averaged out in the structure that is given."]}, "run_times": {"this_property": ["r²SCAN relaxation in a fixed cell, 5 runs (22 atoms, 200 k-points, spin-polarised): from 44 s (1 step) to 3.1 min (3 steps) on 16 vCPUs (Intel Xeon), summing to 7.8 min."]}}